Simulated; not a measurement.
{"formula": "TiCuIn", "space_group": "Cmcm", "property": "relaxed structure and formation energy", "method": {"name": "r²SCAN", "program": "dft", "known_error": "On alloys and other crystals with few anions or none in our tests, it missed measured formation enthalpies by 0.05 eV per atom and volumes by 1.5% on average. Its competing phases and elements may have used any of our builds. Put on one zero, their energies agreed within 0.13 meV per atom in nine of ten, but about one magnetic run in fifty ended in another state."}, "notes": ["A learned potential took the relaxation's first steps, and DFT finished it. No distortion of lower symmetry was looked for, except any that an order of spins or orbitals brings, so the crystal may be unstable against one.", "The hull is built from a list of measured and predicted phases of these elements, in the same method. Most of those were relaxed by a learned potential and then loosely by DFT, which in a few left the potential's cell as it was.", "In our tests the cohesive energies of 22 transition metals missed by 0.4 eV per atom on average, and a compound carries its elements' errors in proportion.", "The states at the Fermi level are averaged over about 0.1 eV.", "The formation energy is relative to ω-Ti (lower in r²SCAN than its usual form), fcc Cu and tetragonal In.", "Our list of phases has no other structure of this formula, so none was compared."], "caution": "Some of these results are doubtful; see the notes after them.", "structure": {"cell": {"a": 4.271, "b": 10.818, "c": 4.254}, "sites": [["Ti", "4c", 0, 0.0958, 0.25], ["Cu", "4c", 0, 0.7541, 0.25], ["In", "4c", 0, 0.3998, 0.25]], "relaxed_in": "r²SCAN", "before_relaxation": {"source": "a calculated one from the Open Quantum Materials Database", "space_group": "Cmcm", "cell": {"a": 4.237, "b": 11.06, "c": 4.232}, "sites": [["Ti", "4c", 0, 0.0963, 0.25], ["Cu", "4c", 0, 0.7517, 0.25], ["In", "4c", 0, 0.4018, 0.25]]}}, "values": {"formation_energy_eV_per_atom": -0.17, "energy_above_hull_meV_per_atom": 43, "cohesive_energy_eV_per_atom": 3.83, "band_gap_eV": 0.0, "states_at_fermi_level_per_eV_per_atom": 0.47, "unenhanced_sommerfeld_coefficient_mJ_per_K2_per_mol_of_atoms": 1.12, "density_g_per_cm3": 7.65, "volume_Å3_per_atom": 16.38, "magnetic_order": "antiferromagnetic", "kind_of_order_is_decided_in_this_method": false, "net_moment_μB_per_formula_unit": 0.0, "dimensions_of_bonding": 3, "is_polar": false, "nearest_neighbours_Å": {"Cu–In": 2.65, "Ti–Cu": 2.68}, "neighbours": {"Ti": "4 Cu (2 at 2.68 and 2 at 2.74 Å), 2 Ti at 2.97 Å and 7 In (6 at 3.01 and 1 at 3.29 Å)", "Cu": "4 In (2 at 2.65 and 2 at 2.70 Å), 4 Ti (2 at 2.68 and 2 at 2.74 Å) and 4 Cu at 3.02 Å [distorted cuboctahedron]", "In": "4 Cu (2 at 2.65 and 2 at 2.70 Å), 7 Ti (6 at 3.01 and 1 at 3.29 Å) and 2 In at 3.04 Å"}, "lowest_mixture_of_other_formulas": [{"formula": "Ti2Cu2In", "space_group": "P4_2/mnm", "share_of_atoms": 0.625, "formation_energy_eV_per_atom": -0.223, "structure_is_by_analogy": true}, {"formula": "Ti2In5", "space_group": "P4/mbm", "share_of_atoms": 0.292, "formation_energy_eV_per_atom": -0.251, "structure_is_from": "the Materials Project"}, {"formula": "Cu", "share_of_atoms": 0.083}], "energy_above_that_mixture_meV_per_atom": 43}, "notes_on_the_results": {"notes": ["The relaxed crystal is itself among the listed phases, one from OQMD.", "The magnetic order is undecided, since the lowest states are too close to rank with confidence. DFT often gives a metal weak moments that the real one lacks, so this one's may not be real."]}, "run_times": {"relaxation_and_ground_state": ["The learned potential PET-MAD, first guess at the structure, which DFT may not use (6 atoms): 11 s on 4 vCPUs (Intel Xeon).", "r²SCAN single point, 7 runs (spin-polarised): from 7 s (6 atoms, 120 k-points) to 2.1 min (6 atoms, 960 k-points) on 4 vCPUs, summing to 4.1 min.", "r²SCAN single point, 4 runs (12 atoms, spin-polarised, light settings): from 6 s (240 k-points) to 84 s (288 k-points) on 16 vCPUs, summing to 2.8 min.", "r²SCAN single point (12 atoms, 480 k-points, spin-polarised): 3 s on one H100 GPU.", "r²SCAN relaxation (6 atoms, 420 k-points, spin-polarised, 6 steps): 43 s on 4 vCPUs (Intel Xeon 6975P-C).", "r²SCAN relaxation (12 atoms, 200 k-points, spin-polarised, 5 steps): 64 s on 16 vCPUs (Intel Xeon).", "r²SCAN single point, 3 runs (6 atoms, light settings): from 7 s (480 k-points) to 20 s (480 k-points, spin-polarised) on 4 vCPUs (AMD EPYC), summing to 45 s.", "r²SCAN single point, 3 runs (12 atoms, spin-polarised, light settings): from 10 s (240 k-points) to 24 s (270 k-points) on 16 vCPUs (AMD EPYC), summing to 47 s.", "r²SCAN single point with band energies (12 atoms, 480 k-points, bands at 324 k-points, spin-polarised): 2.1 min on 16 vCPUs (Intel Xeon).", "Together these used 2.2 vCPU-hours and 3 s of an H100."]}}